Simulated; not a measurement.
{"formula": "Na4LaNp3Se8", "space_group": "R-3m", "property": "band gap", "method": {"name": "HSE06, without phonons or spin–orbit coupling", "program": "dft", "known_error": "We have no test on such magnets, and in our tests on four magnetic dioxides of actinides HSE06 missed the measured gap by 0.3 eV on average."}, "notes": ["Whether the gap is direct is left open, since the calculated cell is nearly 4 copies of a smaller one, whose bands it folds together.", "Spin–orbit coupling, which is left out, splits a partly filled f shell, and may change this gap markedly.", "The remaining notes are on the crystal's structure and ground state.", "A partly filled 5f shell has several states in r²SCAN, and a calculation can end in one that is up to 0.1 eV per atom above the lowest, with another gap and another ranking of the magnetic orders.", "The ground state's moments on neptunium are the spins alone, without the orbital moments that spin–orbit coupling brings. The real moments on neptunium, and their order, may be quite different, or they may vanish.", "r²SCAN puts the filled 5f levels of neptunium too high and the empty ones too low, so the real gap may be much wider than r²SCAN's.", "r²SCAN+rVV10 can choose the wrong magnetic order, or give one to a crystal that really has none."], "caution": "The crystal's structure or ground state is in some doubt; see the notes after the results.", "values": {"band_gap_eV": 1.66, "gap_type": null, "least_direct_gap_eV": null, "band_gap_with_spin_orbit_eV": null}, "structure": {"cell": {"a": 8.541, "c": 20.499}, "sites": [["Na", "3a", 0, 0, 0], ["Na", "9e", 0.5, 0, 0], ["La", "3b", 0, 0, 0.5], ["Np", "9d", 0.5, 0, 0.5], ["Se", "6c", 0, 0, 0.2455], ["Se", "18h", 0.1644, 0.8356, 0.0866]], "relaxed_in": "r²SCAN+rVV10", "starting_structure": "a calculated one from the Alexandria database"}, "ground_state": {"method": "r²SCAN+rVV10", "program": "dft", "energy_above_hull_meV_per_atom": 0, "band_gap_eV": 0.75, "band_gap_with_spin_orbit_eV": 0.51, "magnetic_order": "ferromagnetic", "kind_of_order_is_decided_in_this_method": false}, "notes_on_the_results": {"notes": ["HSE06 with spin–orbit coupling isn't set up here for magnets. The change that the coupling makes in r²SCAN+rVV10 would leave a gap of 1.43 eV, but what it does to this partly filled shell there needn't hold in HSE06.", "The remaining notes are on the crystal's structure and ground state.", "The magnetic order is undecided, since the lowest states are too close to rank with confidence.", "The gap depends on the order: in r²SCAN+rVV10 and on the same k-points, another state, with opposed spins and no net moment, has a gap that is 0.16 eV wider.", "A run with spin–orbit coupling can settle in several states, so it was started both afresh and from the saved density of a run without the coupling. The start from the density gives the values with the coupling, since it ended 167 meV per Np atom below the fresh start, which had a gap of 0.28 eV. These starts can't rule out a still lower state. Each run that read the density was on the DFT code, and its time includes a repeat of the run that saved it."]}, "run_times": {"this_property": ["HSE06 single point with band energies, 2 runs (16 atoms, 16 k-points, bands at 2 k-points, spin-polarised): 8.2 to 33 min each on 16 vCPUs (Intel Xeon).", "PBEsol+U single point, 3 runs (16 atoms, 9 k-points, spin-polarised): 23 s to 3.7 min each on 4 vCPUs (Intel Xeon), summing to 6.5 min.", "PBEsol+U search for the lowest filling of the orbitals (16 atoms, 9 k-points, spin-polarised, light settings): 3.2 min on 4 vCPUs (Intel Xeon).", "Together these used 12 vCPU-hours."]}}